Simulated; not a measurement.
{"property": "capture of carriers at a defect's level", "host": "rutile GeO₂", "formula": "GeO2", "space_group": "P4_2/mnm", "defect": "Al on a site of Ge", "symbol": "Al_Ge", "level": "(0/-1)", "series": ["Capture at the levels of Al_Ge in rutile GeO₂", "Capture at the (0/-1) level of Al_Ge in rutile GeO₂, alone and with a neighbouring defect", "Capture at the (0/-1) level of defects on a site of Ge in rutile GeO₂", "Capture at the (0/-1) level of Al on a cation's site, in several hosts"], "method": "Every value is calculated by DFT, and not measured, in our plane-wave PAW DFT code. Each is under its method's name: the screened hybrid HSE06; DD-r²SCAN, which is r²SCAN with a share of 1/ε∞ = 0.249 of unscreened exact exchange; the middle-range hybrid HISS; or plain r²SCAN, whose gap is too narrow. The cell has 144 sites, on r²SCAN's lattice, with one mean-value k-point and smooth cutoffs centred on 510 eV (HSE06 and HISS) and 540 eV (DD-r²SCAN and r²SCAN). Each charge's start came from a search of many sites, shapes and spins in r²SCAN and HSE06, on an earlier build. HSE06 relaxed those starts. To find two states that a downhill path joins, one charge's structure is then given the other charge and relaxed. Each method relaxed both states at those spins, and followed each along the line through the minima, with closed shells kept unpolarised. Lower electronic states were searched for at both minima's structures, and not at the other points. The points take a looser SCF tolerance than the default, which moved a test's energy by under 0.2 meV. Where the carrier leaves its orbital on the defect, the difference of the two curves is extended as a straight line. Levels have Kumagai and Oba's correction (Phys. Rev. B 89, 195205), and count from that method's own band edges. The ions beyond the cell are added, as a second vibration that a point charge displaces, to the relaxation energies, Huang–Rhys factors, light, barriers and cross-sections. Cross-sections follow Alkauskas, Yan and Van de Walle (Phys. Rev. B 90, 075202), on each method's anharmonic curves. All take HSE06's electron–phonon coupling with the bands within 26 meV of the edge, uncorrected for the cell's charge, and a point charge's Sommerfeld factor at HSE06's harmonic mean mass. That analysis is by our own code. There is no spin–orbit coupling, dispersion term, vibrational entropy or narrowing of the gap by vibrations.", "lab_check": {"result": "This kind missed most of the marks that were set before it was compared with measurements. Only its levels passed. The figures are HSE06's, mostly for Si, Ge and GaN, and no gate oxide or silicon nitride was checked.", "levels": "Passed in HSE06 and DD-r²SCAN, and missed in the other two. 55 of 57 were found, and missed by 0.13 eV on average (10% of the gap), and by up to 0.67. DD-r²SCAN's missed by 0.13, HISS's by 0.18 and r²SCAN's by 0.28. Differences within a host missed by 0.14 eV, which is 90% of their mean size, though those over 0.2 eV had the right sign in 93% of pairs. The only three in oxides (Ga₂O₃ and ZnO) were all about 0.4 eV too shallow (34 to 71% of their depth). HSE06's gaps of GaN and AlN are 8% too narrow, and the other hybrids' 5 to 16% too wide. Oxides' gaps may be further off.", "relaxation_energies": "Missed. 20 were too large by 0.17 eV on average (53% of the measured mean), as an offset and not a factor, and the other hybrids' were larger still. In GaN about 0.07 eV of that comes from how the measured ones are defined. Changes within a host were good to 28%, and those over 0.1 eV had the right sign in 96% of pairs. Ten phonon energies were 37% too low, largely as they leave out the ions beyond the cell.", "light": "Missed. All 16 energies were too low, by 0.45 eV on average (17%; DD-r²SCAN's missed by 12% and HISS's by 11%) and by up to 1.3 in ZnO, though changes over 0.2 eV within a host all had the right sign. Ten widths in GaN were within 11% on average, but their order was unreliable.", "cross_sections": "Missed badly. 30 of 44 got a value. The 16 that release under three times their relaxation energy were off by a median factor of 10, and by up to 10⁵. The other 14 were off by a median factor of about 6,000, and by up to 10¹⁰ or more, nearly all too low, as were all 7 at attractive centres.", "barriers": "Missed. The cross-sections' own had a value for only 11, which missed by 0.02 eV on average, or as much as their size. Of the 16 classical barriers on the curves, 8 were under 0.1 eV, and the rest were 0.12 to 2.3 eV. So a high barrier or a small cross-section here doesn't show that the real capture is slow."}, "known_error": "A random sample, of 69 levels of 25 defects, was repeated in HSE06 in a cell about twice as large, at one k-point. In gaps over 2 eV the levels moved by 0.3% of the gap on average, the relaxation energies by 1.5% of their mean and the barriers by 5% of theirs. In narrower gaps those were 1.3%, 7% and 27%, the last mostly in a few cases. Cross-sections typically moved under twofold, but at worst by over 10⁵ (in Ge). By the later, fuller set of those repeats, about one in nine distances between the minima, and one in seven Huang–Rhys factors, moved by 10% or more. Searching 26 crossings in all coordinates changed their barriers by about 20% of their mean, and lowered 5 by over 0.1 eV. In a small cell, VASP's HSE06 repeated 172 sums of the two relaxation energies to 0.3% of their mean in the wider gaps, and to 0.5% in the narrower. In one more it ended in another electronic state, and was 55% higher. A barrier that rests on an extended curve is rough. Searching 61 defects again, with three times the random moves, found a lower state at 7 of their 183 stable charges (4%).", "definitions": "Q is the mass-weighted distance along the straight line from the higher charge's minimum (x = 0) to the lower's (x = 1). A charge's relaxation energy is its energy at the other's structure above its own minimum. Its phonon energy is from the cell's curvature along Q about that minimum, and its Huang–Rhys factor counts the phonons in its relaxation. A barrier on the curves is the least classical energy at which the two states meet, with the carrier at its band's edge. Tunnelling or a crossing off the line can make a real activation energy far lower, and a repulsive centre's field adds to it. Marcus's is (released − λ)²/4λ, for the mean relaxation energy λ, where the two are within twofold. A capture is inverted if it releases more than the final charge's relaxation energy. Light's energies are vertical ones, between the level and that band's edge. They're given where they lie in the gap and both charges keep the carrier on the defect, and don't show that it glows. A width is at half height, for a Gaussian. It takes one vibration along the line for all those in the cell, and so is narrower than they would give wherever soft and stiff ones both take part. A cross-section is for direct capture by many phonons alone, into one final structure, and is the coefficient over √(3kT/m), with the density-of-states mass. It leaves out capture through excited or hydrogen-like states, other vibrations, Auger capture and light, so a real one can be far larger. The carrier is taken to be in its band, though many oxides trap holes by themselves. A host's atom between the sites, with an empty site beside it, has sometimes just swung aside by about 1 Å, with its bonds whole. A small v is a vacancy.", "notes_with_values_in_HSE06_unless_they_name_another_method": ["Some of these results are doubtful; see the notes after them."], "band_gap_eV": {"HSE06": 3.77, "DD-r²SCAN": 5.0, "HISS": 5.04, "r²SCAN": 2.5}, "level_above_valence_band_eV": {"HSE06": 0.24, "DD-r²SCAN": 0.92, "HISS": 0.86}, "distance_between_the_minima_u½Å": {"HSE06": 2.08, "DD-r²SCAN": 2.31, "HISS": 2.41}, "longest_move_of_an_atom_Å": {"HSE06": 0.17, "DD-r²SCAN": 0.19, "HISS": 0.2}, "part_of_each_relaxation_energy_from_ions_beyond_the_cell_eV": 0.32, "states": [{"charge": 0, "net_spin_μB": 1, "structure_in_HSE06": "One Al lies on a 6-fold site of Ge, with 6 O at 1.83 to 1.97 Å.", "relaxation_is_a_rough_one_from_an_extended_curve_in": "HSE06, DD-r²SCAN and HISS", "relaxation_energy_eV": {"HSE06": 0.84, "DD-r²SCAN": 1.33, "HISS": 1.42}, "phonon_energy_meV": {"HSE06": 37, "DD-r²SCAN": 40, "HISS": 41}, "Huang_Rhys_factor": {"HSE06": 18.0, "DD-r²SCAN": 29.0, "HISS": 30.0}}, {"charge": -1, "net_spin_μB": 0, "structure_in_HSE06": "One Al lies on a 6-fold site of Ge, with 6 O at 1.89 to 1.93 Å.", "relaxation_energy_eV": {"HSE06": 1.31, "DD-r²SCAN": 1.51, "HISS": 1.6}, "phonon_energy_meV": {"HSE06": 46, "DD-r²SCAN": 45, "HISS": 45}, "Huang_Rhys_factor": {"HSE06": 25.0, "DD-r²SCAN": 30.0, "HISS": 32.0}}], "electron_capture": {"reaction": "Al_Ge(0) + e⁻ → Al_Ge(-1)", "centre": "neutral", "energy_released_eV": {"HSE06": 3.53, "DD-r²SCAN": 4.08, "HISS": 4.18}, "Marcus's_barrier_eV": {"HSE06": 1.41, "DD-r²SCAN": 1.25, "HISS": 1.18}, "emitted_light_eV": {"HSE06": 2.22, "DD-r²SCAN": 2.58, "HISS": 2.58}, "its_width_at_0_K_eV": {"HSE06": 0.65, "DD-r²SCAN": 0.66, "HISS": 0.67}, "doubts_on_the_cross_section": "The coupling along the line is very weak, as it is where symmetry forbids it, so other vibrations, or a band just past the edge, may carry the capture.", "direct_multiphonon_cross_section_at_300_K_cm²": {"HSE06": "under 1e-24", "DD-r²SCAN": "under 1e-24", "HISS": "under 1e-24"}, "in_HSE06": {"coupling_eV_per_u½Å": 0.0, "coupling_taken_at": "Al_Ge(0)", "Sommerfeld_factor_at_300_K": 1.0}}, "hole_capture": {"reaction": "Al_Ge(-1) + h⁺ → Al_Ge(0)", "centre": "attractive", "energy_released_eV": {"HSE06": 0.24, "DD-r²SCAN": 0.92, "HISS": 0.86}, "barrier_rests_on_an_extended_curve_in": "HSE06, DD-r²SCAN and HISS", "barrier_on_the_curves_eV": {"DD-r²SCAN": 0.04, "HISS": 0.07}, "Marcus's_barrier_eV": {"HSE06": 0.16, "DD-r²SCAN": 0.04, "HISS": 0.07}, "absorbed_light_that_frees_the_carrier_eV": {"HSE06": 1.55, "DD-r²SCAN": 2.42, "HISS": 2.46}, "doubts_on_the_cross_section": "A value over 3.3e-14 cm² passes what s-wave scattering allows at 300 K, so it only shows that the capture is very fast.", "direct_multiphonon_cross_section_at_300_K_cm²": {"HSE06": 6.5e-14, "DD-r²SCAN": 1.2e-12, "HISS": 4.7e-13}, "its_range_among_the_hybrids_in_decades": 1.3, "in_HSE06": {"coupling_eV_per_u½Å": 0.18, "coupling_taken_at": "Al_Ge(0)", "Sommerfeld_factor_at_300_K": 14.0, "coefficient_at_300_K_cm³_per_s": 6.7e-07, "cross_section_cm²": {"150 K": 4.4e-14, "450 K": 9.4e-14}, "its_activation_energy_near_300_K_eV": 0.02}}, "agreement_between_methods": {"the_level_lies": {"in the gap's lower half": "HSE06, DD-r²SCAN and HISS"}, "the_lower_barrier_on_the_curves_is": {"the hole's": "HSE06, DD-r²SCAN and HISS"}, "the_electron's_capture_is": {"inverted": "HSE06, DD-r²SCAN and HISS"}, "the_hole's_capture_is": {"not inverted": "HSE06, DD-r²SCAN and HISS"}, "range_of_λ_among_the_hybrids_as_percent_of_its_mean": 33}, "atoms_in_HSE06": {"orbital_that_takes_the_carrier": "By Löwdin's projections at x = 0.5 and one k-point, which can make like atoms differ, it has 46% on O6 (mostly p), 6% on O5 (mostly p) and 5% on O4 (mostly p), and 9% on the half of the atoms that is furthest from the defect.", "bonds_and_near_distances_that_change_most_Å_from_0_to_-1": ["Ge2–O6 2.023 → 1.864", "Ge1–O6 1.986 → 1.848", "Ge2–O8 1.828 → 1.948", "O6–Al1 1.975 → 1.885", "Ge1–O7 1.829 → 1.897", "O1–Al1 1.827 → 1.885"], "columns": "atom | place at x = 0, in Å from the defect's middle | move to x = 1, in Å | moments at x = 0 and 1, in μB | Bader charges likewise", "nearest_atoms": ["Al1 | 0.00 0.00 0.00 | 0.05 0.05 0.06 | 0.01 0.00 | 2.60 2.60", "O1 | -0.82 -0.82 -1.41 | 0.01 0.01 0.03 | 0.00 0.00 | -1.43 -1.42", "O2 | -0.80 -0.80 1.50 | 0.00 0.00 0.00 | 0.01 0.00 | -1.41 -1.42", "O3 | 0.90 0.90 -1.39 | 0.01 0.01 0.00 | 0.00 0.00 | -1.41 -1.42", "O4 | -1.28 1.41 0.07 | -0.03 0.01 -0.01 | 0.03 0.00 | -1.38 -1.39", "O5 | 1.41 -1.28 0.07 | 0.01 -0.03 -0.01 | 0.03 0.00 | -1.38 -1.39", "O6 | 0.92 0.92 1.49 | -0.01 -0.01 0.01 | 0.75 0.00 | -0.87 -1.42", "Ge1 | -0.02 -0.02 2.96 | 0.07 0.07 -0.07 | 0.01 0.00 | 2.63 2.63", "Ge2 | 2.35 2.35 1.49 | -0.12 -0.12 0.01 | 0.01 0.00 | 2.63 2.63", "O7 | -0.82 -0.82 4.40 | 0.02 0.02 -0.04 | 0.00 0.00 | -1.32 -1.32", "O8 | 3.64 3.64 1.49 | -0.04 -0.04 0.00 | 0.00 0.00 | -1.33 -1.32"]}, "curves_in_HSE06": {"columns": "x | Q in u½Å | the cell's energy in eV above its own minimum, of Al_Ge(0) | of Al_Ge(-1). Brackets mark a point that the curve leaves out, as one charge's electrons are changing their state there or before it, and a dash one that wasn't obtained.", "points": ["-1.75 | -3.65 | 2.610 | 6.711", "-1.30 | -2.72 | 1.407 | 4.805", "-0.87 | -1.81 | 0.610 | 3.246", "-0.49 | -1.03 | 0.189 | 2.119", "0.00 | 0.00 | 0.000 | 0.987", "0.25 | 0.52 | 0.040 | 0.567", "0.50 | 1.04 | 0.121 | 0.258", "0.75 | 1.56 | (0.158) | 0.066", "1.00 | 2.08 | (0.164) | 0.000", "1.37 | 2.85 | (0.331) | 0.152", "1.72 | 3.59 | (0.785) | 0.617", "2.07 | 4.32 | (1.569) | 1.420", "2.42 | 5.05 | (2.751) | 2.625"]}, "host_crystal": {"primitive_cell_Å": ["0.0000 0.0000 2.8701", "4.4116 0.0000 0.0000", "0.0000 4.4116 0.0000"], "supercell_matrix": [[3, 0, 2], [-3, 2, 0], [-3, 0, 2]], "nearest_image_Å": 12.3, "means_over_directions_in_r²SCAN": {"optical_permittivity": 4.02, "static_permittivity": 13.1, "mean_longitudinal_optical_phonon_meV": 91}, "masses_of_one_band_and_valley_in_HSE06": {"electron": {"density_of_states": 0.27, "harmonic_mean": 0.27}, "hole": {"density_of_states": 1.3, "harmonic_mean": 1.3}}}, "notes_on_the_results": {"notes_with_values_in_HSE06_unless_they_name_another_method": ["In DD-r²SCAN the carrier changes its orbital on the defect between the minima. The curves keep to one orbital, so barriers beyond that change are less sure.", "In r²SCAN a carrier spread over the cell on relaxing, so there are no values."]}, "run_times": ["HSE06 relaxation and search for lower electronic states in our DFT code, 3 runs (144 atoms): 17 to 27 s each on one H100.", "HSE06 in our DFT code: both charges' relaxations, the points of both curves, and the searches for lower electronic states (144 atoms): 143 s on one H100.", "HSE06 relaxation of the perfect supercell, and band edges in the primitive cell, in our DFT code (144 atoms): 15 s on one H100.", "HSE06 electron–phonon couplings with the band edges in our DFT code (144 atoms): 76 s on one H100.", "DD-r²SCAN in our DFT code: both charges' relaxations, the points of both curves, and the searches for lower electronic states (144 atoms): 190 s on one H100.", "DD-r²SCAN relaxation of the perfect supercell, and band edges in the primitive cell, in our DFT code (144 atoms): 16 s on one H100.", "HISS in our DFT code: both charges' relaxations, the points of both curves, and the searches for lower electronic states (144 atoms): 196 s on one H100.", "HISS relaxation of the perfect supercell, and band edges in the primitive cell, in our DFT code (144 atoms): 26 s on one H100.", "r²SCAN in our DFT code: both charges' relaxations, the points of both curves, and the searches for lower electronic states (144 atoms): 554 s on 32 vCPUs (AMD EPYC 9755).", "r²SCAN relaxation of the perfect supercell, and band edges in the primitive cell, in our DFT code (144 atoms): 33 s on 32 vCPUs (Intel Xeon)."]}